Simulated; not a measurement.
{"formula": "SnTe2", "space_group": "P2_1/m", "property": "Seebeck coefficient against doping and temperature", "of": {"carriers": "holes"}, "method": {"name": "Boltzmann equation at a constant relaxation time, on HSE06's bands with spin–orbit coupling, as our own script fitted them to its levels and r²SCAN's", "program": "The DFT code and BoltzTraP2 26.3.1", "known_error": "In our tests on five undoped semimetals at 300 K, it had the wrong sign in two, and missed the measured coefficients by 8 to 79 μV/K, while it gave another, Fe₂VAl, a false gap of about 1 eV. In later tests with the DFT code on ScAs and WSi₂, whose bands overlap by over 1 eV, it had the right signs, and missed their small coefficients by up to 7 μV/K. Our only test on a doped crystal whose bands overlap by over 0.1 eV in r²SCAN was Cu₃SbSe₄, which is really a semiconductor, and there it missed measured coefficients by up to 370 μV/K."}, "notes": ["BoltzTraP2 interpolated the bands from 824 k-points that symmetry leaves distinct, and misses further points near the edges by about 15 meV.", "Each mass is that of one parabolic band with as many holes and the same conductivity or Seebeck coefficient. Those are of the holes alone, and count the undoped crystal's own among them.", "The values without an axis are for grains of all orientations side by side. In so low a symmetry the axes are the conductivity's principal ones, which are found anew at each doping and temperature.", "While one sign of carrier conducts, the coefficient depends on how the relaxation time changes with energy, and not on its length. The second set of values has scattering in proportion to the density of states, which in doped crystals missed measurements by more, nearly always falling short, and sometimes had the wrong sign. Among undoped semimetals it had the measured sign in CoSi, NbP, NbAs, TaAs and ScAs, but on r²SCAN's bands not in Fe₂VAl.", "Doping only moves the Fermi level in the static crystal's bands, which is crude at 10²¹ per cm³. Phonon drag and polarons are left out, and whether the crystal can be so doped or so heated isn't calculated."], "caution": "Some of these results are doubtful; see the notes after them.", "structure": {"cell": {"a": 6.234, "b": 4.261, "c": 7.416, "beta": 100.94}, "sites": [["Sn", "2e", 0.0328, 0.25, 0.237], ["Te", "2e", 0.2659, 0.25, 0.9255], ["Te", "2e", 0.6748, 0.25, 0.5383]], "relaxed_in": "r²SCAN+rVV10", "starting_structure": "a calculated one from the Open Quantum Materials Database"}, "values": {"seebeck_coefficient_microvolt_per_K": null}, "ground_state": {"method": "r²SCAN+rVV10", "program": "dft", "energy_above_hull_meV_per_atom": 48, "magnetic_order": "none"}, "notes_on_the_results": {"notes": ["The interpolation misses further points near the edges by about 15 meV and puts a band edge 40 meV beyond every calculated level, which is more than our check allows. So the figures are only a guide, and aren't counted as this crystal's values.", "The bands are r²SCAN's, corrected by a fit to HSE06's own levels at 63 k-points. Near the edges the fit misses a point that is left out of it by about 14 meV, on average.", "The bands have an overlap of 0.45 eV, against an overlap of 0.34 eV in r²SCAN with spin–orbit coupling. A narrow gap or an overlap can change much with the method, and these results with it. HSE06 was made self-consistent on a thin k-mesh, which can widen a narrow gap by about 0.05 eV.", "Within 0.3 eV of their top, the valence bands have maxima at a point near k = (0.35, 0.25, −0.23) (4 valleys) and at a point near k = (0.13, 0, 0.4) (2 valleys, 0.27 eV lower). Here k is in the reciprocal axes of the conventional cell. Valleys with a barrier of under 15 meV between them count as one.", "If the real crystal has a gap, even HSE06 may leave it too narrow or closed, since the structure was relaxed without one, which can move the bonds that set it.", "The undoped crystal's own electrons and holes change the coefficient by 10 μV/K or more up to 10²⁰ per cm³ at 300 K, up to 10²¹ at 600 K and up to 10²¹ at 900 K, and the second set's often at heavier doping and lower temperature too. Those values hang on the overlap, and on giving electrons and holes the same relaxation time.", "The undoped values hang on the overlap, and the coefficient above all on the assumption that electrons and holes have the same relaxation time. At 300, 600 and 900 K the two sets disagree even in its sign, so the bands alone don't settle it.", "The highest power factor is sought among the dopings of 10¹⁷ to 10²¹ per cm³ that give the coefficient the carriers' own sign, and leave the Fermi level within 0.5 eV of the overlap. At 300, 600 and 900 K it is still rising at one of those limits. At 300, 600 and 900 K its coefficient is under 100 μV/K in size, so the carriers' own conduction of heat would leave a poor thermoelectric.", "The remaining notes are on the crystal's structure and ground state.", "Another structure of this formula, one built by analogy with a form of SnS₂, in space group P6_3mc, lies 5 meV per atom below the crystal."]}, "run_times": {"this_property": ["r²SCAN single point, 2 runs (6 atoms): 8 s (48 k-points) and 37 s (448 k-points) on 4 vCPUs (Intel Xeon).", "r²SCAN single point with band energies, 2 runs (6 atoms, 240 k-points): 18 s (bands at 335 k-points) and 23 s (bands at 1,058 k-points) on 16 vCPUs (Intel Xeon).", "r²SCAN single point with band energies, 2 runs (6 atoms, 240 k-points, bands at 40 k-points): 16 to 19 s each on 4 vCPUs (Intel Xeon).", "r²SCAN+SOC single point with band energies, 11 runs (6 atoms, 280 k-points): from 22 s (bands at 11 k-points) to 48 s (bands at 148 k-points) on 16 vCPUs (Intel Xeon), summing to 6.1 min.", "Gaussian-process model of a hybrid's correction to the bands, 4 runs: 3 to 5 s each on 4 vCPUs (Intel Xeon), summing to 16 s.", "HSE06+SOC single point with band energies, 3 runs (6 atoms, 24 k-points, light settings): from 42 s (bands at 16 k-points) to 1.7 min (bands at 20 k-points) on 16 vCPUs, summing to 3.8 min.", "BoltzTraP2, band interpolation and Boltzmann transport (6 atoms, 6 bands, 824 irreducible k-points): 40 s on 4 vCPUs (Intel Xeon).", "BoltzTraP2, band interpolation and search for valleys (6 atoms, 6 bands, 824 irreducible k-points): 31 s on 4 vCPUs (Intel Xeon).", "Together these used 3.0 vCPU-hours."]}}